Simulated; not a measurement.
{"material": "amorphous Al₄₈Si₃₆P₁₆ oxide", "family": "silicate glasses and oxynitrides", "design": {"base": "Al", "second": "P", "second_percent": 16, "third": "Si", "third_percent": 36, "fourth": null, "fourth_percent": 0, "nitrogen": 0}, "nominal_atomic_percent": {"Al": 16.9, "O": 64.79, "P": 5.63, "Si": 12.68}, "method": "One cell of this glass, which learned potentials quenched from the melt and DFT then relaxed. One cell's values scatter about the glass's. Springs kept the hot anions from pairing. So fast a quench leaves more disorder than a real glass has, and the composition may really crystallise or unmix. VASP then calculated the cells in r²SCAN+rVV10 at one k-point, without spin. A cell counts as relaxed if no force is over 0.15 eV/Å. A learned potential proposes how the ions follow a strain or a field, and directions in which it slides are pinned. That can leave one cell's modulus a fifth too high. The moduli are Voigt's averages, an upper bound. Neighbours are counted within 1.32 times the cation's usual distance to its three nearest anions, and their means are over the cations. The mean bond length averages each kind of bond's median. The formation energy is from the elements' crystals and molecules, whose runs had their own cutoff and k-meshes, with no correction. The electrons' responses are plain r²SCAN's. The spectrum is of independent electrons on a finer mesh, with the empty bands raised by HSE06's shift. Tauc's line is fitted where α is 30,000 to 200,000 per cm, and no gap is given where it ends well below the cells' lowest transitions. The index is at 633 nm, from ε∞ in a finite field, with that spectrum's dispersion.", "check_against_measurements": {"summary": "Against measurements on dense films and bulk glasses of oxides and oxynitrides, this method's mean error, and its root-mean-square error in a change, were: density 1% low and 5% (45 cases); Young's modulus 18% low and 21% (29 cases); index 1% high and 3% (34 cases); dielectric constant κ 3% low and 37% (76 cases); Tauc gap 13% low and 23% (31 cases, and 1 with no value). Over amorphous materials of all sorts, they were 1% high and 2% for 50 bond lengths, and 1% high and 13% for 53 coordination numbers. No formation energy or thermal conductivity was compared.", "properties": {"density": {"bar": "met", "least_change_taken_as_resolved": "12%"}, "Young's modulus": {"bar": "missed, with an error in a change of 21% (23% among films), against a bar of 11% and 64% for predicting no change", "least_change_taken_as_resolved": "26%"}, "refractive index": {"bar": "missed, with an error in a change of 4.1% among films, against a bar of 3.5% and 19% for predicting no change", "least_change_taken_as_resolved": "7%"}, "dielectric constant κ": {"bar": "missed, with an error in a change of 37% (45% among films), against a bar of 15% and 90% for predicting no change", "least_change_taken_as_resolved": "57%"}, "Tauc gap": {"bar": "missed, with an error in a change of 23%, against a bar of 9% and 39% for predicting no change", "least_change_taken_as_resolved": "26%"}, "mean bond length": {"bar": "missed, with an error in a change of 2.7% among films, against a bar of 2% and 22% for predicting no change", "least_change_taken_as_resolved": "4%"}, "mean coordination number": {"bar": "missed, with an error in a change of 13% (15% among films), against a bar of 10% and 69% for predicting no change", "least_change_taken_as_resolved": "17%"}}}, "atoms_in_the_cell": {"Al": 17, "O": 64, "P": 5, "Si": 13}, "density_g_per_cm3": 2.469, "youngs_modulus_gpa": 76.331, "mean_coordination": 4.057, "mean_bond_length_angstrom": 1.674, "formation_energy_ev_per_atom": -2.962, "static_dielectric_constant": 4.956, "refractive_index": 1.522, "tauc_gap_ev": 6.669, "bulk_modulus_gpa": 54.878, "shear_modulus_gpa": 30.095, "electronic_dielectric_constant": 2.288, "hse06_gap_between_levels_at_gamma_ev": 5.836, "failures": [], "structure_from_the_learned_potential": {"cubic_cell_side_angstrom": 11.041, "positions_angstrom": {"Al": [[9.43, 1.656, 7.927], [10.985, 2.502, 1.546], [5.278, 4.667, 8.402], [7.929, 9.099, 10.51], [7.731, 5.486, 4.159], [9.443, 5.367, 1.393], [4.611, 10.001, 4.189], [0.693, 3.424, 3.984], [10.968, 9.147, 9.653], [0.159, 8.743, 3.986], [8.525, 2.876, 2.828], [8.401, 9.659, 7.936], [3.732, 1.874, 8.64], [1.248, 8.497, 6.829], [3.698, 9.986, 0.984], [3.608, 3.834, 10.855], [3.644, 6.612, 1.365]], "O": [[8.763, 9.407, 0.947], [0.939, 3.543, 5.662], [3.612, 4.066, 3.312], [2.705, 7.686, 6.55], [1.902, 4.018, 10.516], [7.042, 2.095, 3.11], [1.665, 2.494, 2.695], [3.45, 6.543, 3.232], [4.062, 5.422, 0.291], [1.536, 6.295, 0.93], [2.747, 2.306, 7.296], [9.232, 0.007, 7.546], [5.166, 7.422, 1.963], [0.462, 8.482, 0.139], [8.881, 6.497, 4.942], [0.049, 5.826, 9.843], [6.028, 2.245, 5.511], [2.874, 8.196, 0.836], [8.968, 2.092, 9.57], [7.002, 9.939, 9.165], [9.03, 2.241, 1.166], [10.878, 4.319, 1.022], [4.996, 8.338, 4.606], [5.143, 0.844, 8.762], [0.606, 7.994, 8.428], [7.012, 0.783, 10.841], [9.64, 8.99, 3.386], [1.582, 5.655, 7.692], [8.497, 4.679, 2.701], [3.177, 5.36, 5.539], [4.357, 1.689, 3.44], [1.24, 10.023, 4.36], [7.771, 3.963, 5.056], [9.275, 8.934, 9.384], [6.574, 5.503, 0.988], [0.654, 10.707, 9.655], [9.884, 7.004, 1.59], [2.526, 1.313, 9.797], [1.211, 5.089, 3.601], [3.78, 2.629, 1.051], [8.663, 5.164, 10.848], [0.509, 1.503, 0.264], [4.22, 5.898, 7.881], [6.532, 5.264, 9.503], [6.989, 3.303, 10.992], [7.599, 7.542, 2.426], [10.281, 2.732, 3.219], [2.167, 10.748, 0.61], [6.822, 7.828, 10.892], [1.359, 1.163, 5.444], [10.974, 8.005, 5.647], [0.04, 2.132, 7.662], [4.925, 10.213, 10.832], [3.974, 9.946, 2.618], [6.258, 4.094, 7.08], [8.505, 8.376, 6.789], [1.483, 10.197, 6.843], [1.093, 8.115, 2.594], [6.036, 10.966, 4.329], [3.427, 10.696, 5.345], [4.378, 3.42, 9.301], [8.146, 2.444, 6.94], [10.025, 6.267, 7.37], [6.051, 5.936, 3.995]], "P": [[7.071, 3.176, 6.183], [1.485, 0.567, 10.59], [1.932, 10.79, 5.489], [1.358, 7.86, 1.147], [7.188, 4.813, 10.769]], "Si": [[5.029, 7.096, 3.677], [6.595, 7.125, 1.232], [3.355, 2.638, 2.583], [0.868, 5.059, 11.004], [1.268, 2.343, 6.674], [2.746, 5.219, 4.011], [9.031, 8.311, 2.088], [8.072, 2.017, 10.858], [2.975, 6.152, 6.94], [5.883, 1.473, 4.034], [5.912, 11.032, 9.864], [9.479, 7.281, 6.177], [0.273, 6.318, 8.324]]}}, "structure_relaxed_by_dft": {"cubic_cell_side_angstrom": 11.044, "positions_angstrom": {"Al": [[9.431, 1.656, 7.924], [10.975, 2.502, 1.538], [5.28, 4.668, 8.415], [7.933, 9.1, 10.509], [7.725, 5.481, 4.155], [9.449, 5.368, 1.402], [4.606, 10.008, 4.184], [0.691, 3.431, 3.977], [10.969, 9.146, 9.651], [0.161, 8.74, 3.988], [8.529, 2.871, 2.823], [8.404, 9.658, 7.936], [3.73, 1.882, 8.645], [1.244, 8.497, 6.826], [3.695, 9.981, 0.978], [3.617, 3.836, 10.863], [3.63, 6.61, 1.359]], "O": [[8.764, 9.417, 0.944], [0.942, 3.545, 5.656], [3.614, 4.082, 3.296], [2.697, 7.681, 6.545], [1.914, 4.022, 10.522], [7.048, 2.098, 3.117], [1.669, 2.5, 2.7], [3.445, 6.551, 3.229], [4.075, 5.419, 0.292], [1.546, 6.3, 0.93], [2.754, 2.322, 7.295], [9.228, 0.007, 7.543], [5.162, 7.422, 1.956], [0.47, 8.475, 0.127], [8.886, 6.492, 4.928], [0.052, 5.832, 9.85], [6.047, 2.222, 5.526], [2.871, 8.203, 0.846], [8.961, 2.094, 9.563], [7.01, 9.944, 9.168], [9.034, 2.244, 1.158], [10.882, 4.32, 1.025], [4.98, 8.345, 4.602], [5.138, 0.849, 8.773], [0.598, 7.994, 8.422], [7.012, 0.78, 10.849], [9.648, 9.002, 3.386], [1.581, 5.651, 7.698], [8.494, 4.675, 2.703], [3.181, 5.355, 5.538], [4.363, 1.707, 3.46], [1.238, 10.017, 4.379], [7.742, 3.981, 5.078], [9.277, 8.932, 9.382], [6.582, 5.506, 0.988], [0.637, 10.713, 9.667], [9.888, 7.007, 1.596], [2.513, 1.311, 9.781], [1.207, 5.098, 3.601], [3.782, 2.624, 1.05], [8.67, 5.16, 10.858], [0.522, 1.507, 0.268], [4.218, 5.893, 7.888], [6.541, 5.259, 9.507], [6.992, 3.308, 10.994], [7.598, 7.551, 2.426], [10.282, 2.736, 3.217], [2.175, 10.752, 0.591], [6.83, 7.829, 10.889], [1.367, 1.158, 5.455], [10.974, 8.002, 5.648], [0.04, 2.135, 7.663], [4.932, 10.204, 10.841], [3.974, 9.966, 2.612], [6.243, 4.054, 7.106], [8.51, 8.37, 6.791], [1.498, 10.195, 6.851], [1.083, 8.12, 2.588], [6.038, 10.962, 4.324], [3.426, 10.703, 5.342], [4.381, 3.421, 9.312], [8.16, 2.45, 6.936], [10.025, 6.254, 7.367], [6.049, 5.944, 3.989]], "P": [[7.072, 3.171, 6.195], [1.481, 0.57, 10.586], [1.935, 10.79, 5.498], [1.354, 7.865, 1.146], [7.195, 4.816, 10.775]], "Si": [[5.024, 7.105, 3.667], [6.595, 7.131, 1.23], [3.359, 2.64, 2.586], [0.871, 5.057, 11.008], [1.271, 2.35, 6.677], [2.747, 5.227, 4.009], [9.032, 8.321, 2.089], [8.069, 2.016, 10.855], [2.974, 6.148, 6.941], [5.89, 1.471, 4.039], [5.914, 11.029, 9.868], [9.48, 7.273, 6.172], [0.269, 6.317, 8.326]]}}, "run_times": ["melt and quench on the learned potential PET-MAD-S 1.6 (with VASP's single points, to correct its pressure), 6 runs (97 to 99 atoms): 7,129 to 7,896 s each on 4 vCPUs (AMD EPYC).", "r²SCAN+rVV10 relaxation in VASP, 6 runs (97 to 99 atoms): 225 to 375 s each on 16 vCPUs (AMD EPYC, Intel Xeon).", "r²SCAN response to a field in VASP, 4 runs (97 to 99 atoms): 854 to 1,425 s each on 16 vCPUs (AMD EPYC, Intel Xeon).", "r²SCAN response to a field in VASP (again, by damped steps, as the Born charges had missed their sum rule), with no result: 2,753 s on 16 vCPUs (AMD EPYC).", "r²SCAN+rVV10 force constants in VASP, 4 runs (97 to 99 atoms): 563 to 688 s each on 16 vCPUs (AMD EPYC).", "r²SCAN+rVV10 elastic constants in VASP, 6 runs (97 to 99 atoms): 648 to 1,205 s each on 16 vCPUs (AMD EPYC, Intel Xeon).", "HSE06 levels in VASP, 4 runs (97 to 99 atoms): 104 to 524 s each on 16 vCPUs (AMD EPYC).", "r²SCAN optical spectrum in VASP, 4 runs (97 to 99 atoms): 516 to 707 s each on 16 vCPUs (AMD EPYC).", "r²SCAN response to a field in VASP (again, by damped steps, as the Born charges had missed their sum rule) (97 atoms): 1,667 s on 16 vCPUs (AMD EPYC)."]}